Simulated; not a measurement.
{"formula": "ZnC4N2H4I2", "space_group": "P2_1/m", "property": "Seebeck coefficient against doping and temperature", "of": {"carriers": "electrons"}, "method": {"name": "Boltzmann equation at a constant relaxation time, on r²SCAN's bands with spin–orbit coupling and without rVV10", "program": "The DFT code and BoltzTraP2 26.3.1", "known_error": "In our only tests with gaps over 1 eV in r²SCAN, on three oxides and TiCoSb, whose gaps reach 2.2 eV, it fell short of all 14 measured coefficients, typically by a third. Our checks add no k-points between the lines that a note describes, so a value can occasionally be off by several times what they show, above all where many bands cross near an edge, as in a supercell."}, "notes": ["Each mass is that of one parabolic band with as many electrons and the same conductivity or Seebeck coefficient.", "The values without an axis are for grains of all orientations side by side. In so low a symmetry the axes are the conductivity's principal ones, which are found anew at each doping and temperature.", "While one sign of carrier conducts, the coefficient depends on how the relaxation time changes with energy, and not on its length. The second set of values has scattering in proportion to the density of states, which in doped crystals missed measurements by more, nearly always falling short, and sometimes had the wrong sign.", "The highest power factor is sought among the dopings of 10¹⁷ to 10²¹ per cm³ that give the coefficient the carriers' own sign, and leave the Fermi level within 0.5 eV of the gap.", "Doping only moves the Fermi level in the static crystal's bands, which is crude at 10²¹ per cm³. Phonon drag and polarons are left out, and whether the crystal can be so doped or so heated isn't calculated.", "The remaining notes are on the crystal's structure and ground state.", "The gap in r²SCAN+rVV10 is typically 20 to 30% too narrow, by our tests.", "With spin–orbit coupling a gap in r²SCAN+rVV10 is usually too narrow, so it needn't be nearer the real one than the gap without."], "values": {"net_doping_per_cm3": [1e+18, 1e+19, 1e+20, 1e+21], "seebeck_coefficient_microvolt_per_K": {"300 K": [-677, -479, -284, -102], "600 K": [-738, -540, -342, -143], "900 K": [-760, -562, -364, -161]}, "seebeck_coefficient_with_scattering_by_density_of_states_microvolt_per_K": {"300 K": [-613, -416, -227, -87], "600 K": [-714, -516, -320, -136], "900 K": [-750, -552, -354, -158]}, "seebeck_coefficient_by_axis_microvolt_per_K": {"best conducting": {"300 K": [-693, -495, -300, -116], "600 K": [-753, -554, -356, -156], "900 K": [-771, -573, -374, -170]}, "second": {"300 K": [-644, -445, -248, -51], "600 K": [-689, -491, -292, -84], "900 K": [-712, -516, -316, -111]}, "third": {"300 K": [-654, -456, -263, null], "600 K": [null, null, null, null], "900 K": [null, null, null, null]}}, "conductivity_over_relaxation_time_1e18_per_ohm_m_s": {"300 K": [0.0078, 0.078, 0.76, 6.3], "600 K": [0.0059, 0.059, 0.58, 5.1], "900 K": [0.0048, 0.047, 0.47, 4.2]}, "conductivity_over_relaxation_time_by_axis_1e18_per_ohm_m_s": {"best conducting": {"300 K": [0.016, 0.16, 1.5, 14], "600 K": [0.013, 0.13, 1.3, 12], "900 K": [0.011, 0.11, 1.1, 10]}, "second": {"300 K": [0.0061, 0.061, 0.58, 3.5], "600 K": [0.0033, 0.033, 0.31, 2.2], "900 K": [0.0021, 0.021, 0.2, 1.5]}, "third": {"300 K": [0.0018, 0.017, 0.16, 1.2], "600 K": [null, null, null, null], "900 K": [null, null, null, null]}}, "undoped_seebeck_coefficient_microvolt_per_K": {"900 K": null}, "undoped_seebeck_coefficient_with_scattering_by_density_of_states_microvolt_per_K": {"900 K": -245}, "undoped_seebeck_coefficient_by_axis_microvolt_per_K": {"best conducting": {"900 K": -1067}, "second": {"900 K": 732}, "third": {"900 K": null}}, "undoped_conductivity_over_relaxation_time_1e18_per_ohm_m_s": {"900 K": 0.00013}, "undoped_conductivity_over_relaxation_time_by_axis_1e18_per_ohm_m_s": {"best conducting": {"900 K": 0.00017}, "second": {"900 K": 0.00015}, "third": {"900 K": 6e-05}}, "undoped_carriers_of_each_sign_per_cm3": {"900 K": 1.4e+16}, "fermi_level_above_the_conduction_band_bottom_eV": {"300 K": [-0.14, -0.08, -0.02, 0.07], "600 K": [-0.34, -0.22, -0.1, 0.04], "900 K": [-0.55, -0.37, -0.19, 0.01]}, "conductivity_mass_in_electron_masses": {"300 K": [3.6, 3.6, 3.7, 4.5], "600 K": [4.8, 4.8, 4.8, 5.5], "900 K": [5.9, 5.9, 6.0, 6.7]}, "seebeck_mass_in_electron_masses": {"300 K": [4.2, 4.2, 4.2, 3.7], "600 K": [3.3, 3.3, 3.3, 2.9], "900 K": [2.6, 2.6, 2.6, 2.3]}, "highest_power_factor_over_relaxation_time_1e10_W_per_m_K2_s": {"300 K": 8.4, "600 K": 11, "900 K": 11}, "doping_at_that_power_factor_per_cm3": {"300 K": 4e+20, "600 K": 6e+20, "900 K": 7e+20}, "seebeck_coefficient_at_that_power_factor_microvolt_per_K": {"300 K": -173, "600 K": -190, "900 K": -196}, "gap_of_these_bands_eV": 1.79}, "structure": {"cell": {"a": 6.286, "b": 9.762, "c": 7.397, "beta": 110.07}, "sites": [["Zn", "2e", 0.1392, 0.25, 0.0526], ["C", "4f", 0.3063, 0.029, 0.8572], ["C", "4f", 0.4577, 0.566, 0.8325], ["N", "4f", 0.3498, 0.0947, 0.0244], ["H", "4f", 0.1493, 0.0528, 0.7424], ["H", "4f", 0.4248, 0.618, 0.696], ["I", "2e", 0.1324, 0.25, 0.3921], ["I", "2e", 0.7722, 0.25, 0.7707]], "relaxed_in": "r²SCAN+rVV10", "starting_structure": "a measured one from the Crystallography Open Database"}, "ground_state": {"method": "r²SCAN+rVV10", "program": "dft", "energy_above_hull_meV_per_atom": 201, "magnetic_order": "none"}, "notes_on_the_results": {"notes": ["The bands have a gap of 1.79 eV, against a gap of 1.94 eV without spin–orbit coupling.", "Within 0.3 eV of their bottom, the conduction bands have minima at the zone-boundary point k = (0.5, 0, −0.5) (one valley). Here k is in the reciprocal axes of the conventional cell. Valleys with a barrier of under 15 meV between them count as one. Where two bands cross, the interpolation can make the crossing look like a valley.", "The sums count the calculated bands' states within 1.2 eV of the band edges, with BoltzTraP2's limit on the Fermi function's argument (fd._FD_XMAX) set to 60. For the second set, our script finds the mean squared velocity at each energy in bins of 0.005 meV, on up to eight randomly shifted k-meshes.", "BoltzTraP2 interpolated the bands from 378 k-points that symmetry leaves distinct, and misses further points near the edges by about 1 meV. The crystal's lattice planes lie up to 9.8 Å apart, so each k-point near a band edge was put on a line of 12 across the zone, at right angles to those planes. As a check, the sums were repeated with lines of half as many, and with a Fourier series that is smoother from one line to the next, each time with other random shifts. That changes the given tables of Seebeck coefficients and conductivities by 4% or less, with a coefficient's size taken as at least 86 μV/K and at most 500. Any that it changes by over 5%, or doesn't give, is null, as is an axis's coefficient wherever its conductivity is. So is any mass or power factor that rests on one, or itself changes by over 10%, or whose best doping isn't settled.", "The undoped values hang on the gap, and the coefficient above all on the assumption that electrons and holes have the same relaxation time. At 900 K they hold only for a perfect crystal, since a real one's defects can outnumber so few carriers. At 300 and 600 K so few carriers cross the gap that they aren't given."]}, "run_times": {"this_property": ["r²SCAN single point (26 atoms, 24 k-points): 14 s on 4 vCPUs (AMD EPYC).", "r²SCAN single point (26 atoms, 108 k-points): 17 s on 16 vCPUs (AMD EPYC).", "r²SCAN single point with band energies (26 atoms, 24 k-points, bands at 88 k-points): 14 s on 16 vCPUs (AMD EPYC).", "r²SCAN single point with band energies (26 atoms, 24 k-points, bands at 5 k-points): 15 s on 4 vCPUs (AMD EPYC).", "r²SCAN+SOC single point with band energies, 2 runs (26 atoms, 24 k-points): 33 s (bands at 38 k-points) and 87 s (bands at 136 k-points) on 16 vCPUs (AMD EPYC).", "r²SCAN+SOC single point with band energies (26 atoms, 24 k-points, bands at 238 k-points): 5.6 min on 16 vCPUs (Intel Xeon).", "BoltzTraP2, band interpolation and Boltzmann transport, 3 runs (26 atoms, 11 bands): from 4 s (193 irreducible k-points) to 5 s (378 irreducible k-points) on 4 vCPUs (AMD EPYC), summing to 14 s.", "BoltzTraP2, band interpolation and search for valleys (26 atoms, 11 bands, 146 irreducible k-points): 2 s on 4 vCPUs (AMD EPYC).", "Together these used 2.2 vCPU-hours."]}}